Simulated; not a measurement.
{"formula": "Mg3Pd7P4", "space_group": "C2/m", "property": "optical response and colour of a metal", "method": {"name": "r²SCAN", "program": "dft", "known_error": "In our tests on 21 metals, its reflectance near 633 nm missed the measured one by 4 percentage points in the median, but by 19 to 28 in copper, TiN and AuAl₂, and in an earlier test by 38 in VN."}, "notes": ["The spectrum is that of independent particles, without local fields or spin–orbit coupling. The free electrons' damping isn't calculated, but taken as 0.1 eV. The transitions between bands are smeared by 0.1 eV, and their lifetimes, which would smooth peaks and dips, are left out.", "A reflectance is a flat surface's at normal incidence, and the colour is that of its mirror reflection in daylight. They and ε are means over polarisations. The film is free-standing and has that mean ε, and the sunlight is AM1.5G. The sphere is far smaller than the wavelength, and a value for a range is a mean over photon energy.", "The lowest plasmon is taken as the first energy at which ε₁ rises through zero with an ε₂ under 2, or under 5 if that zero is sharp. The strongest peak of energy loss can lie far higher. Over 8 eV ε₁ often grazes zero, so the plasmon can be many eV wide, and another zero could have counted. Its energy hasn't been tested against measurement."], "values": {"unscreened_plasma_energy_of_free_electrons_eV": 3.47, "least_unscreened_plasma_energy_over_polarisations_eV": 2.82, "polarisation_of_plasmon_and_onset": "in the direction in which the crystal conducts best", "lowest_plasmon_eV": 18.12, "interband_onset_eV": null, "reflectance_percent": {"450 nm": 43, "550 nm": 42, "633 nm": 48, "650 nm": 50}, "permittivity_at_633_nm": {"ε1": -1.2, "ε2": 11}, "interband_ε2": {"0.5 eV": 67, "0.75 eV": 42, "1 eV": 34, "1.25 eV": 26, "1.5 eV": 20, "2 eV": 11, "3 eV": 11, "5 eV": 6.2}, "plasmonic_quality_−ε1/ε2_at_633_nm": 0.11, "colour_CIELAB": {"L*": 72, "a*": 4, "b*": 1, "C*": 4}, "sunlight_absorbed_by_an_opaque_piece_percent": 45, "daylight_through_a_10_nm_film_percent": 37, "width_of_hyperbolic_range_eV": 0.0, "absorption_of_a_small_sphere_in_water_um2_per_um3": {"400 to 700 nm": 20, "700 to 1350 nm": 6.7}, "mean_interband_ε2_from_800_to_2500_nm": 36}, "structure": {"cell": {"a": 14.995, "b": 3.968, "c": 8.892, "beta": 124.33}, "sites": [["Mg", "2a", 0, 0, 0], ["Mg", "4i", 0.3351, 0, 0.3396], ["Pd", "2c", 0, 0, 0.5], ["Pd", "4i", 0.1745, 0, 0.4098], ["Pd", "4i", 0.2986, 0, 0.961], ["Pd", "4i", 0.4894, 0, 0.7294], ["P", "4i", 0.1073, 0, 0.8224], ["P", "4i", 0.3315, 0, 0.7365]], "relaxed_in": "r²SCAN", "starting_structure": "a calculated one from the Alexandria database"}, "ground_state": {"method": "r²SCAN", "program": "dft", "energy_above_hull_meV_per_atom": 64, "magnetic_order": "none"}, "notes_on_the_results": {"notes": ["The free electrons' plasma energy is 3.47 eV (4.0 along b, 3.5 at 4° from a and 2.8 nearly perpendicular to the ab plane). The plasmon is given for light polarised in the direction in which the crystal conducts best. That polarisation's ε₁ first rises through zero at 2.03 eV, but with an ε₂ of 11 that is too damped to count as a plasmon. The lowest zero that is sharp, or has little loss, is the plasmon at 18.12 eV.", "For light polarised in the direction in which the crystal conducts best, the ε₂ of the transitions between bands is already over 1 at 0.3 eV, the lowest energy that is looked at, so no onset is given. A clear window, in which it stays under 1 just above the plasmon, is looked for only where the plasmon lies under 5 eV.", "At 633 nm, by axis, ε is −5.0 + 9.9i at 17° from c, −0.64 + 11i along b and 2.0 + 13i at 17° from a. Depending on the polarisation, the reflectance runs from 44 to 55%, a contrast of 11 points.", "The absorption of a small sphere of it in water has no strong, clear peak between 0.5 and 5 eV, but rises to 67 μm² per μm³ by 5 eV. The sphere's plasmon needs ε₁ near −3.5 and a small ε₂.", "From 3.75 eV to 5.84 eV, ε₁ is negative for one polarisation and positive for another, and that is the widest of several such stretches. But to count as hyperbolic it has to be larger in size than ε₂ in both, and no such range is 0.05 eV wide. Within that stretch it comes nearest at 4.36 eV, where ε is −1.0 + 8.2i nearly perpendicular to the bc plane and 1.2 + 7.2i at 4° from c."]}, "run_times": {"this_property": ["r²SCAN single point with independent-particle optics (14 atoms, 288 k-points, 191 bands, k·p interpolation between the k-points): 49 s on 16 vCPUs (AMD EPYC)."]}}